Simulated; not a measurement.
{"formula": "FeBr2", "space_group": "P-3m1", "property": "relaxed structure and ground state", "method": {"name": "r²SCAN+D4", "program": "dft", "in_general": "The crystal is relaxed with density functional theory in a plane-wave PAW code, using r²SCAN+D4, with spin. That is r²SCAN, a meta-GGA functional, with the D4 correction for dispersion forces. DFT starts from a learned potential's guess (PET-MAD or PET-OMat) where that lies near the starting structure, and from the starting structure too where the guess goes far. A few collinear magnetic orders are tried wherever a moment survives, and the relaxation keeps the starting symmetry unless such an order lowers it. All this is at 0 K, for perfectly ordered crystals, without zero-point energy, spin–orbit coupling or a Hubbard U. D4 adds an attraction between pairs of atoms, whose strength goes by their elements, their numbers of neighbours and their estimated charges, and a term for triples. For many elements the pairs' strength can change abruptly with the number of neighbours, which put steps of up to 40 meV per atom in the energies of their measured crystals as we scaled the cells. Such steps turned up with Be, Na, Mg, K, Ca, Cr, Mn, Fe, Co, Ni, Rb, Sr, Tc, Ru, Pd, In, Sn, Cs, Ba, Eu, Re, Os, Tl and Pb, though seldom with some of them. Smaller ones, of up to about 7 meV per atom, also turned up with some of the other elements, most often Mo and W."}, "notes": ["The dispersion term of r²SCAN+D4 can change abruptly with an atom's number of neighbours. As we scaled measured crystals' cells, this put steps of up to 39 meV per atom in the energies of some with Fe. We didn't check this crystal or its elements' references for such a step. One could make its cell and energy wrong."], "caution": "Some of these results are doubtful; see the notes after them.", "values": {"volume_Å3_per_atom": 25.32, "density_g_per_cm3": 4.71, "formation_energy_eV_per_atom": -0.725, "band_gap_eV": 0.81, "least_direct_gap_eV": 0.81, "magnetic_order": "antiferromagnetic", "net_spin_moment_μB_per_formula_unit": 0.0, "largest_atomic_spin_moment_μB": 3.55}, "structure": {"cell": {"a": 3.744, "c": 6.255}, "sites": [["Fe", "1a", 0, 0, 0], ["Br", "2d", "1/3", "2/3", 0.2365]], "relaxed_in": "r²SCAN+D4", "starting_structure": "a measured one from the Crystallography Open Database", "before_relaxation": {"space_group": "P-3m1", "cell": {"a": 3.776, "c": 6.227}, "sites": [["Fe", "1a", 0, 0, 0], ["Br", "2d", "1/3", "2/3", 0.2381]]}}, "measured": ["Measured at an unlisted temperature: a = 3.776 Å and c = 6.227 Å (Zeitschrift für Kristallographie - New Crystal Structures 216, 510, 2001; COD 8101148). The relaxed volume is 1.2% smaller. In the measured cell, the relaxed fractional coordinates put every atom within 0.01 Å of its measured place."], "notes_on_the_results": {"notes": ["Relaxed FeBr₂: space group P-3m1, 3 atoms in the primitive cell, 25.32 Å³ per atom, 4.71 g/cm³", "Neighbours: Fe has 6 Br at 2.62 Å [FeBr₆ octahedron]. Br has 3 Fe at 2.62 Å. The shortest Fe–Fe distance is 3.74 Å.", "The strongest bonds, judged by their lengths, form layers, and the shortest contact between those is Br–Br at 3.94 Å.", "DFT ends in this structure both from the starting structure and from a learned potential's guess.", "Formation energy: −0.725 eV per atom, from ferromagnetic bcc Fe (space group Im-3m) and solid Br₂ (space group Cmce).", "Magnetism: undecided, since the states that were compared may fill their orbitals differently. The results here are for the one that ends lowest, which is antiferromagnetic, with no net moment. Spins are opposed in 2/3 of the Fe–Fe pairs at 3.74 Å. The moments within atomic spheres, whose radii are about 0.4 of each atom's shortest bond and so grow with it, are Fe ±3.55, Br ±0.03 μB.", "This is the lowest state found from 11 collinear starts. On the structure relaxed from parallel spins, rougher runs with fewer k-points give the states these energies in meV per Fe, by the share of Fe–Fe pairs that are opposed: this order (2/3 at 3.71 Å, all at 6.28 Å and 1/3 at 6.43 Å), −107; 2/3 at 3.71 Å, none at 6.28 Å and 1/3 at 6.43 Å, −107; 2/3 at 3.71 Å, all at 6.28 Å and 2/3 at 6.43 Å, −88; none at 3.71 Å, all at 6.28 Å and none at 6.43 Å, −2.9; parallel, 0. With each relaxed and with the full k-points, this state lies 112 meV per Fe below parallel spins. The list leaves out further states, from +73 up. In the list, the states at −2.9 and 0 are metals.", "The starting symmetry leaves electrons in a partly filled degenerate level, which this order's lower symmetry splits. Parallel spins weren't found with it split alike, so the difference between the two isn't a coupling of spins alone, and isn't counted as one.", "This order strains the crystal by up to 1.0% and shifts atoms by up to 0.01 Å, which is averaged out in the structure above. Before that averaging, Fe has 6 Br (4 at 2.61 and 2 at 2.64 Å).", "Band gap (r²SCAN+D4): 0.81 eV, direct. That is in the zone of the magnetic cell, which is 4 times as large as the crystal's primitive cell and folds its bands."]}, "run_times": {"this_calculation": ["r²SCAN+D4 single point, 16 runs: from 3 s (3 atoms, 288 k-points, light settings) to 52 s (6 atoms, 96 k-points, spin-polarised, light settings) on 4 vCPUs, summing to 4.1 min.", "r²SCAN+D4 relaxation, 3 runs (3 atoms, spin-polarised): from 15 s (240 k-points, 5 steps) to 64 s (576 k-points, 11 steps) on 4 vCPUs (AMD EPYC), summing to 1.8 min.", "r²SCAN+D4 relaxation, 5 runs (spin-polarised): from 23 s (3 atoms, 3,564 k-points, 5 steps) to 50 s (12 atoms, 216 k-points, 2 steps) on 16 vCPUs, summing to 2.9 min.", "r²SCAN+D4 single point with band energies, 2 runs (12 atoms, 216 k-points, spin-polarised): 13 s (bands at 5 k-points) and 35 s (bands at 121 k-points) on 16 vCPUs (AMD EPYC).", "Together these used 83 vCPU-minutes."]}}